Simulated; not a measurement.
{"formula": "NaNpO(PO4)", "space_group": "C2/c", "property": "magnetic ordering temperature, exchange couplings and magnons", "method": {"name": "r²SCAN+U (U = 1 eV on Np) fit to collinear orders' energies, with a classical Monte Carlo", "program": "The DFT code and UppASD 6.0.2", "known_error": "Our tests had too few crystals with such spins to give its error."}, "notes": ["These values belong to the calculated collinear order, which may well not be the real one, and another order would have others.", "The couplings are from the energies of collinear orders, with the relaxed crystal held. 16 runs were made, in cells of up to 32 atoms. The k-meshes have 24 to 45 points.", "The Curie–Weiss temperature is much rougher than an ordering temperature, and can have the wrong sign where couplings compete.", "With the same couplings, quantum spins S would have mean-field and Curie–Weiss temperatures (S + 1)/S times as large as these classical ones.", "With a U the couplings and magnons may still be too strong. Classical spins order too low, which can hide that in the temperature.", "The remaining notes are on the crystal's structure and ground state.", "The ground state's moments on neptunium are the spins alone, without the orbital moments that spin–orbit coupling brings. The real moments on neptunium, and their order, may be quite different, or they may vanish.", "r²SCAN+U can choose the wrong magnetic order, or give one to a crystal that really has none."], "caution": "The crystal's structure or ground state is in some doubt; see the notes after the results.", "structure": {"cell": {"a": 7.208, "b": 9.028, "c": 7.79, "beta": 113.87}, "sites": [["Na", "4e", 0, 0.3384, 0.25], ["Np", "4a", 0, 0, 0], ["P", "4e", 0, 0.6707, 0.25], ["O", "4e", 0, 0.0895, 0.25], ["O", "8f", 0.0938, 0.2303, 0.6438], ["O", "8f", 0.1621, 0.432, 0.8901]], "relaxed_in": "r²SCAN+U (U = 1 eV on Np)", "starting_structure": "a calculated one from the Alexandria database"}, "values": {"curie_temperature_K": null}, "ground_state": {"method": "r²SCAN+U", "program": "dft", "energy_above_hull_meV_per_atom": 22, "magnetic_order": "ferromagnetic", "kind_of_order_is_decided_in_this_method": false}, "notes_on_the_results": {"notes": ["Because of the f moments of Np, none of the figures below is given as a value.", "They are fitted to E = −Σ J e·e over pairs of unit vectors, so a positive J favours parallel spins. There are 7 couplings, out to 7.8 Å, which take in those of longer bonds. Of the couplings, 1 is too small to tell from none, and taken as none. The fit has no separate term for one bond within that reach, at 7.74 Å, so its coupling is either missing or taken in by others. The fit misses the energies by 0.00 meV per spin, where those energies span 8.4 meV per spin. The spins are Np 3.0 μB, by the orders' net moments. Spin–orbit coupling is left out, and the functional describes the f moments of Np badly, so what follows may be far from the truth.", "The chief couplings in meV, each with the first atom's number of such neighbours: Np–Np +4.05 (2 at 3.89 Å), +0.07 (2 at 5.78 Å), −0.01 (2 at 5.78 Å), +0.05 (4 at 6.10 Å), +0.05 (2 at 6.66 Å), +0.12 (2 at 7.79 Å).", "All of one atom's couplings add up to: Np +8.76 meV.", "In the model this order is stable against every small turn, so no spiral, canting or other order lies lower.", "In a classical Monte Carlo (UppASD) it orders at 10 K, against 34 K in mean field. The Curie–Weiss temperature is +34 K for these classical spins.", "Magnons, by UppASD's linear spin-wave theory without anisotropy: their band is 11 meV wide, and the stiffness D of ħω = Dq² is 6.4 meV Å², the geometric mean of three principal values that run from 2.1 to 46. That is an exchange stiffness A of 0.07 pJ/m.", "The remaining notes are on the crystal's structure and ground state.", "The magnetic order is undecided, since the lowest states are too close to rank with confidence.", "The gap depends on the order: in r²SCAN+U and on the same k-points, another state, with opposed spins and no net moment, has a gap that is 0.06 eV wider."]}, "run_times": {"this_property": ["r²SCAN+U single point, 15 runs (spin-polarised): from 20 s (16 atoms, 45 k-points) to 1.8 min (32 atoms, 24 k-points) on 16 vCPUs, summing to 16 min.", "r²SCAN+U single point (16 atoms, 45 k-points, spin-polarised): 81 s on 4 vCPUs (Intel Xeon).", "UppASD, classical Heisenberg Monte Carlo temperature scan with the model's ground state and spin waves (2 spins and 14 couplings per cell, supercells of some thousands of spins): 13 s on 16 vCPUs (Intel Xeon).", "Together these used 4.5 vCPU-hours."]}}